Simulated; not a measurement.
{"formula": "CsLi2AcSb2", "space_group": "P-3m1", "property": "relaxed structure and formation energy", "method": {"name": "r²SCAN+rVV10", "program": "dft", "known_error": "On compounds with a large volume per atom in our tests, it missed measured formation enthalpies by 0.06 eV per atom and volumes by 1.7% on average."}, "notes": ["A learned potential took the relaxation's first steps, and DFT finished it. No distortion of lower symmetry was looked for, except any that an order of spins or orbitals brings, so the crystal may be unstable against one.", "The values with spin–orbit coupling rest on a further run, with no atom moved. All the others leave it out.", "The hull is built from a list of measured and predicted phases of these elements, in the same method. Most of those were relaxed by a learned potential and then loosely by DFT, which in a few left the potential's cell as it was.", "The formation energy is relative to bcc Cs, bcc Li, fcc Ac and rhombohedral Sb.", "Our list of phases has no other structure of this formula, so none was compared.", "Actinium has no stable isotope, so this crystal is radioactive.", "Without spin–orbit coupling, a narrow gap in r²SCAN+rVV10 of a compound of Sb, Te, Hg or Tl can be too wide as well as too narrow.", "With spin–orbit coupling a gap in r²SCAN+rVV10 is usually too narrow, so it needn't be nearer the real one than the gap without."], "structure": {"cell": {"a": 4.835, "c": 9.88}, "sites": [["Cs", "1a", 0, 0, 0], ["Li", "2d", "1/3", "2/3", 0.2724], ["Ac", "1b", 0, 0, 0.5], ["Sb", "2d", "1/3", "2/3", 0.7026]], "relaxed_in": "r²SCAN+rVV10", "before_relaxation": {"source": "a calculated one from the Alexandria database", "space_group": "P-3m1", "cell": {"a": 4.875, "c": 9.971}, "sites": [["Cs", "1a", 0, 0, 0], ["Li", "2d", "1/3", "2/3", 0.28], ["Ac", "1b", 0, 0, 0.5], ["Sb", "2d", "1/3", "2/3", 0.6994]]}}, "values": {"formation_energy_eV_per_atom": -0.975, "energy_above_hull_meV_per_atom": 0, "cohesive_energy_eV_per_atom": 3.22, "band_gap_eV": 1.06, "gap_is_direct": false, "least_direct_gap_eV": 1.31, "density_g_per_cm3": 5.12, "volume_Å3_per_atom": 33.35, "magnetic_order": "none", "formation_energy_with_spin_orbit_eV_per_atom": -0.977, "band_gap_with_spin_orbit_eV": 0.88, "least_direct_gap_with_spin_orbit_eV": 1.11, "dimensions_of_bonding": 3, "is_polar": false, "nearest_neighbours_Å": {"Li–Sb": 2.8, "Ac–Sb": 3.43, "Cs–Li": 3.88}, "neighbours": {"Cs": "6 Li at 3.88 Å, 6 Sb at 4.05 Å and 6 Cs at 4.84 Å", "Li": "3 Sb at 2.80 Å, 3 Ac at 3.58 Å and 3 Cs at 3.88 Å", "Ac": "6 Sb at 3.43 Å and 6 Li at 3.58 Å", "Sb": "3 Li at 2.80 Å, 3 Ac at 3.43 Å and 3 Cs at 4.05 Å"}, "lowest_mixture_of_other_formulas": [{"formula": "Li3AcSb2", "space_group": "P-3m1", "share_of_atoms": 0.667, "formation_energy_eV_per_atom": -1.015, "structure_is_by_analogy": true}, {"formula": "Cs3Sb", "space_group": "Pmmn", "share_of_atoms": 0.222, "formation_energy_eV_per_atom": -0.578, "structure_is_from": "our own calculations"}, {"formula": "AcSb", "space_group": "Fm-3m", "share_of_atoms": 0.111, "formation_energy_eV_per_atom": -1.499, "structure_is_by_analogy": true}], "energy_above_that_mixture_meV_per_atom": -3}, "notes_on_the_results": {"notes": ["No moments survive from a start with parallel spins.", "The band gap is indirect, from Γ to M. The least direct gap lies at Γ."]}, "run_times": {"relaxation_and_ground_state": ["The learned potential PET-MAD, first guess at the structure, which DFT may not use (6 atoms): 10 s on 4 vCPUs (AMD EPYC).", "r²SCAN+rVV10 single point, 3 runs (6 atoms): from 15 s (36 k-points) to 32 s (75 k-points, spin-polarised) on 4 vCPUs (Intel Xeon), summing to 66 s.", "r²SCAN+rVV10 relaxation (6 atoms, 75 k-points, 7 steps): 75 s on 4 vCPUs (Intel Xeon).", "r²SCAN+rVV10 single point with band energies, 2 runs (6 atoms, 75 k-points): 18 s (bands at 22 k-points) and 23 s (bands at 69 k-points) on 4 vCPUs (Intel Xeon).", "r²SCAN+rVV10+SOC single point with band energies (6 atoms, 36 k-points, bands at 8 k-points): 50 s on 4 vCPUs (Intel Xeon).", "r²SCAN+rVV10+SOC single point with band energies (6 atoms, 36 k-points, with a search for the band edges over many further k-points): 2.0 min on 16 vCPUs (Intel Xeon).", "Together these used 48 vCPU-minutes."]}}